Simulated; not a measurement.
{"formula": "LaTa3O9", "space_group": "C2/m", "property": "phonon spectrum", "method": {"name": "harmonic phonons by finite displacements in r²SCAN", "program": "Our DFT code for the forces and phonopy 4.13 for the interpolation, with our own scripts for the force constants and sums", "known_error": "In our tests of r²SCAN, 11 of 136 crystals with a measured structure had an imaginary mode, and in 7 crystals whose lowest mode was at 20i to 73i cm⁻¹, VASP's lay within 9 cm⁻¹ of it."}, "notes": ["The force constants are from frozen waves at 6 distinct wavevectors, on a superlattice that is at least 11 Å across.", "The LO–TO splitting is from Born charges and ε∞ found by perturbation theory in our DFT code with r²SCAN.", "The optical frequencies at Γ are without the shift of the longitudinal modes.", "The zone's boundary is listed only where a wave doubles the cell.", "The dispersion's lines are in the reciprocal axes of the conventional cell, and run from Γ up to the wave that doubles the primitive cell. A point with * is interpolated, which is least sure for the lowest branches, and can make a real mode imaginary. At ζ = 0 the longitudinal modes have their shift for that direction.", "A negative frequency is an imaginary one.", "Wavevectors q are in the reciprocal axes of the conventional cell.", "The values leave out spin–orbit coupling.", "The remaining notes are on the crystal's structure and ground state.", "The gap in r²SCAN is typically 20 to 30% too narrow, by our tests."], "caution": "Some of these results are doubtful; see the notes after them.", "values": {"has_imaginary_modes": true, "most_imaginary_frequency_cm-1": -86, "most_imaginary_at": "q = (1, 0, 0)", "highest_frequency_cm-1": 993, "optical_frequencies_at_gamma_cm-1": [-14, 59, 68, 78, 84, 94, 104, 107, 114, 118, 118, 126, 127, 132, 144, 144, 149, 151, 154, 155, 158, 174, 191, 192, 193, 198, 200, 219, 220, 225, 230, 234, 239, 241, 243, 252, 253, 258, 259, 259, 268, 289, 297, 307, 334, 336, 344, 350, 392, 407, 407, 421, 424, 427, 432, 472, 484, 500, 571, 571, 574, 595, 598, 601, 604, 616, 647, 657, 669, 677, 907, 914, 929, 974, 974], "highest_longitudinal_frequency_at_gamma_cm-1": 992, "frequencies_at_zone_boundary_cm-1": {"q = (1, 0, 0)": [-86, -33, 46, 62, 69, 72, 81, 83, 83, 85, 101, 104, 112, 122, 135, 138, 139, 144, 146, 157, 162, 174, 176, 184, 185, 190, 196, 200, 200, 208, 211, 213, 220, 227, 245, 258, 260, 264, 268, 272, 292, 293, 295, 298, 320, 321, 325, 325, 330, 333, 344, 362, 393, 398, 428, 437, 444, 446, 471, 478, 487, 574, 588, 589, 590, 604, 609, 635, 639, 647, 659, 675, 848, 859, 920, 964, 970, 990], "q = (0, 0, 1/2)": [-51, 30, 34, 59, 61, 70, 83, 84, 104, 105, 106, 110, 114, 118, 123, 131, 133, 135, 138, 143, 151, 154, 164, 176, 185, 186, 194, 195, 204, 204, 228, 229, 231, 232, 237, 245, 257, 263, 265, 269, 270, 275, 279, 281, 283, 288, 320, 322, 329, 331, 398, 401, 405, 418, 424, 426, 435, 439, 468, 486, 493, 555, 574, 593, 596, 599, 601, 618, 644, 660, 669, 672, 758, 908, 927, 967, 982, 993], "q = (1/2, 1/2, 1/2)": [26, 55, 65, 65, 70, 82, 85, 94, 95, 110, 114, 127, 130, 132, 143, 144, 155, 161, 168, 172, 177, 179, 185, 187, 187, 193, 197, 204, 211, 217, 224, 232, 236, 252, 255, 257, 261, 263, 267, 273, 299, 300, 301, 313, 320, 327, 329, 331, 345, 353, 361, 372, 372, 392, 394, 405, 406, 434, 492, 499, 516, 518, 564, 571, 575, 595, 605, 633, 641, 669, 672, 681, 883, 895, 900, 944, 964, 965], "q = (1, 0, 1/2)": [44, 48, 61, 63, 68, 82, 84, 84, 102, 103, 109, 118, 127, 128, 133, 135, 138, 146, 148, 151, 156, 165, 174, 179, 180, 188, 191, 195, 200, 201, 201, 208, 209, 218, 230, 232, 256, 262, 269, 272, 277, 279, 280, 286, 299, 311, 331, 335, 341, 367, 368, 370, 394, 397, 432, 439, 440, 440, 477, 479, 508, 573, 574, 587, 587, 607, 609, 636, 642, 647, 652, 677, 837, 880, 932, 940, 972, 983], "q = (1/2, 1/2, 0)": [54, 55, 68, 73, 78, 90, 95, 95, 103, 104, 114, 117, 134, 135, 143, 144, 147, 150, 164, 178, 180, 187, 188, 193, 194, 198, 199, 199, 216, 218, 229, 233, 240, 254, 258, 258, 262, 266, 278, 282, 291, 293, 296, 311, 319, 320, 324, 326, 332, 346, 369, 378, 378, 388, 394, 404, 410, 437, 492, 498, 512, 528, 564, 570, 580, 597, 602, 627, 647, 666, 669, 686, 882, 900, 901, 943, 958, 966]}, "dispersion_cm-1": {"(ζ, 0, 0)": {"ζ = 0": [-14, 0, 0, 0, 59, 68, 79, 84, 94, 104, 107, 114, 118, 118, 126, 130, 135, 144, 149, 150, 151, 155, 158, 174, 185, 191, 192, 193, 200, 219, 220, 225, 231, 232, 238, 241, 243, 252, 253, 258, 259, 259, 268, 289, 297, 302, 334, 336, 344, 350, 392, 406, 407, 417, 424, 425, 427, 432, 472, 484, 500, 571, 573, 581, 595, 601, 604, 616, 647, 657, 669, 676, 799, 914, 917, 959, 974, 977], "ζ = 1/2*": [-65, 45, 47, 62, 74, 77, 82, 83, 85, 86, 92, 103, 104, 109, 114, 136, 139, 141, 143, 148, 153, 171, 176, 176, 192, 198, 204, 204, 211, 214, 217, 220, 225, 227, 237, 245, 245, 254, 257, 263, 266, 266, 294, 296, 301, 320, 321, 328, 340, 344, 375, 381, 401, 406, 425, 432, 438, 440, 473, 481, 495, 574, 576, 584, 598, 601, 613, 614, 642, 659, 661, 676, 813, 896, 919, 960, 973, 984], "ζ = 1": [-86, -33, 46, 62, 69, 72, 81, 83, 83, 85, 101, 104, 112, 122, 135, 138, 139, 144, 146, 157, 162, 174, 176, 184, 185, 190, 196, 200, 200, 208, 211, 213, 220, 227, 245, 258, 260, 264, 268, 272, 292, 293, 295, 298, 320, 321, 325, 325, 330, 333, 344, 362, 393, 398, 428, 437, 444, 446, 471, 478, 487, 574, 588, 589, 590, 604, 609, 635, 639, 647, 659, 675, 848, 859, 920, 964, 970, 990]}, "(0, ζ, 0)": {"ζ = 0": [-14, 0, 0, 0, 59, 68, 78, 91, 94, 104, 107, 117, 118, 126, 127, 132, 143, 144, 149, 151, 154, 155, 157, 174, 189, 191, 192, 198, 200, 218, 220, 225, 230, 234, 239, 241, 243, 252, 253, 258, 259, 259, 268, 289, 293, 307, 334, 336, 344, 350, 390, 407, 407, 408, 421, 424, 427, 432, 472, 484, 500, 571, 571, 574, 598, 601, 604, 616, 647, 657, 669, 677, 852, 907, 914, 929, 974, 974], "ζ = 1/2*": [57, 62, 73, 76, 88, 92, 93, 95, 98, 101, 102, 111, 112, 137, 150, 151, 155, 162, 169, 170, 177, 178, 187, 193, 194, 202, 203, 212, 214, 216, 225, 230, 233, 239, 259, 267, 268, 272, 280, 285, 287, 296, 300, 301, 305, 306, 334, 336, 340, 352, 359, 360, 388, 392, 398, 399, 411, 436, 492, 498, 515, 524, 569, 572, 580, 590, 598, 633, 647, 660, 677, 681, 883, 897, 903, 943, 959, 965], "ζ = 1": [-86, -33, 46, 62, 69, 72, 81, 83, 83, 85, 101, 104, 112, 122, 135, 138, 139, 144, 146, 157, 162, 174, 176, 184, 185, 190, 196, 200, 200, 208, 211, 213, 220, 227, 245, 258, 260, 264, 268, 272, 292, 293, 295, 298, 320, 321, 325, 325, 330, 333, 344, 362, 393, 398, 428, 437, 444, 446, 471, 478, 487, 574, 588, 589, 590, 604, 609, 635, 639, 647, 659, 675, 848, 859, 920, 964, 970, 990]}, "(0, 0, ζ)": {"ζ = 0": [-14, 0, 0, 0, 59, 68, 79, 84, 94, 104, 107, 114, 118, 118, 126, 132, 137, 144, 145, 149, 151, 155, 157, 158, 181, 191, 192, 193, 200, 219, 220, 225, 231, 232, 238, 241, 243, 252, 253, 258, 259, 259, 268, 289, 297, 307, 333, 336, 344, 350, 392, 405, 407, 419, 423, 424, 427, 432, 472, 484, 500, 571, 573, 595, 598, 601, 604, 616, 647, 657, 669, 677, 754, 914, 926, 974, 974, 992], "ζ = 1/4*": [-39, 23, 24, 56, 59, 75, 77, 85, 86, 104, 105, 110, 115, 118, 121, 126, 136, 142, 144, 150, 152, 154, 159, 164, 188, 194, 194, 199, 202, 215, 224, 225, 228, 229, 234, 241, 243, 250, 255, 258, 276, 277, 282, 288, 291, 298, 310, 317, 345, 352, 394, 403, 406, 416, 424, 426, 434, 434, 470, 485, 494, 564, 573, 594, 597, 601, 602, 617, 645, 658, 669, 675, 756, 910, 928, 969, 979, 993], "ζ = 1/2": [-51, 30, 34, 59, 61, 70, 83, 84, 104, 105, 106, 110, 114, 118, 123, 131, 133, 135, 138, 143, 151, 154, 164, 176, 185, 186, 194, 195, 204, 204, 228, 229, 231, 232, 237, 245, 257, 263, 265, 269, 270, 275, 279, 281, 283, 288, 320, 322, 329, 331, 398, 401, 405, 418, 424, 426, 435, 439, 468, 486, 493, 555, 574, 593, 596, 599, 601, 618, 644, 660, 669, 672, 758, 908, 927, 967, 982, 993]}}, "density_of_states": {"bin_width_cm-1": 50, "percent_of_modes": [1, 10, 11, 12, 12, 10, 7, 5, 5, 3, 2, 6, 4, 4, 0, 0, 0, 2, 2, 3], "percent_imaginary": 0.5}, "mean_frequency_cm-1": null, "zero_point_energy_meV_per_atom": null, "vibrational_entropy_J_per_K_mol_atoms": null, "isochoric_heat_capacity_J_per_K_mol_atoms": null}, "structure": {"cell": {"a": 16.651, "b": 5.541, "c": 9.689, "beta": 125.02}, "sites": [["La", "4i", 0.1681, 0, 0.0008], ["Ta", "4i", 0.0846, 0, 0.2518], ["Ta", "4i", 0.2473, 0, 0.734], ["Ta", "4i", 0.424, 0, 0.26], ["O", "2a", 0, 0, 0], ["O", "2d", 0, 0.5, 0.5], ["O", "4i", 0.1656, 0, 0.4963], ["O", "4i", 0.3248, 0, 0.0004], ["O", "8j", 0.0091, 0.2406, 0.7673], ["O", "8j", 0.165, 0.2412, 0.233], ["O", "8j", 0.1734, 0.2495, 0.7703]], "relaxed_in": "r²SCAN", "starting_structure": "a calculated one from the Materials Project"}, "ground_state": {"method": "r²SCAN", "program": "our DFT code", "energy_above_hull_meV_per_atom": 16, "magnetic_order": "none"}, "notes_on_the_results": {"notes": ["There are imaginary modes at 3 of the 6 wavevectors that were calculated. The lowest calculated mode is 86i cm⁻¹ at the zone-boundary point q = (1, 0, 0). It has 90% of its kinetic energy on O. O moves furthest. So the crystal would distort at 0 K, unless zero-point motion prevents it. Heat can make such a structure stable, which harmonic phonons can't show.", "The sums over the modes don't count as values, since they need every mode to be real. With every imaginary mode, which is 0.5% of all, taken as a real one of the same size, the sums over the zone give a mean frequency of 341 cm⁻¹, a zero-point energy of 63.5 meV per atom, and at 298 K an entropy of 22.3 and a heat capacity of 19.4 J/(K·mol of atoms). The lowest gap in the spectrum runs from 446 to 468 cm⁻¹.", "The remaining notes are on the crystal's structure and ground state.", "The crystal lies 16 meV per atom above another structure of this formula, one built by analogy with a form of PrTa₃O₉, in space group P2_1/m.", "Another structure of this formula, a measured one (COD 1540895) in space group Pnma, lies 12 meV per atom below the crystal."]}, "run_times": {"this_property": ["Our DFT code, r²SCAN single point, 203 runs: from 10 s (26 atoms, 64 k-points) to 77 s (52 atoms, 32 k-points) on 16 vCPUs, summing to 2.2 h.", "Our DFT code, r²SCAN DFPT permittivity and Born charges with their ground state (26 atoms, 36 k-points, further k-points of its own for the field's response): 63 s on 16 vCPUs (AMD EPYC).", "phonopy, phonon spectrum and thermal properties from given force constants (26 atoms): 39 s on 4 vCPUs (Intel Xeon).", "phonopy, phonon density of states from given force constants (26 atoms): 14 s on 4 vCPUs (Intel Xeon).", "phonopy, phonon dispersion from given force constants (26 atoms): 3 s on 4 vCPUs (Intel Xeon).", "Together these used 35 vCPU-hours."]}}